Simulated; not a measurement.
{"formula": "Li2Ba2AsP", "space_group": "P-6m2", "property": "band gap", "method": {"name": "HSE06, without phonons or spin–orbit coupling, but for the values that name the coupling", "program": "dft", "known_error": "In our tests on 150 semiconductors to which it gave 1 to 4 eV, HSE06 missed the measured gap by 0.3 eV on average, and was up to about 1 eV too narrow in ionic ones."}, "notes": ["In our tests on 16 gaps under 4 eV, HSE06 with the coupling was 0.2 eV narrower than measured on average, and it can be 1 eV narrower in an ionic crystal."], "values": {"band_gap_eV": 1.61, "gap_type": "direct", "valence_top_at": "Γ", "conduction_bottom_at": "Γ", "least_direct_gap_eV": 1.61, "band_gap_with_spin_orbit_eV": 1.54}, "structure": {"cell": {"a": 4.556, "c": 8.732}, "sites": [["Li", "1a", 0, 0, 0], ["Li", "1d", "1/3", "2/3", 0.5], ["Ba", "2i", "2/3", "1/3", 0.2464], ["As", "1b", 0, 0, 0.5], ["P", "1c", "1/3", "2/3", 0]], "relaxed_in": "r²SCAN+rVV10", "starting_structure": "a calculated one from the Open Quantum Materials Database"}, "ground_state": {"method": "r²SCAN+rVV10", "program": "dft", "energy_above_hull_meV_per_atom": 2, "band_gap_eV": 1.3, "magnetic_order": "none"}, "notes_on_the_results": {"notes": ["The conduction bands are as low at M, to within 0.01 eV.", "The gap with spin–orbit coupling is HSE06's, less the 0.07 eV that the coupling takes from the gap in r²SCAN on this structure."]}, "run_times": {"this_property": ["HSE06 single point with band energies (6 atoms, 108 k-points, bands at 2 k-points): 20 s on 16 vCPUs (Intel Xeon).", "r²SCAN single point, 2 runs (6 atoms): 6 s (75 k-points) and 11 s (320 k-points) on 4 vCPUs (Intel Xeon).", "r²SCAN single point with band energies, 2 runs (6 atoms, 75 k-points): 8 s (bands at 18 k-points) and 11 s (bands at 56 k-points) on 4 vCPUs (Intel Xeon).", "r²SCAN+SOC single point with band energies (6 atoms, 75 k-points, with a search for the band edges over many further k-points): 13 s on 16 vCPUs (Intel Xeon).", "Together these used 11 vCPU-minutes.", "Of these, the runs added for a study of the band edges with spin–orbit coupling (methods run: r²SCAN, r²SCAN+SOC) used 5.9 vCPU-minutes.", "A calculation may also rest on runs that weren't added for it."]}}